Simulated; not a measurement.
{"material": "amorphous SiO₂/largely crystalline HfO₂ with an oxide layer of 75% Lu and 25% Rb", "family": "dipole layers between amorphous silica and largely crystalline hafnia", "design": {"dopant": "Rb", "codopant": "Lu", "share": 75}, "added_cations_1e14_per_cm2": {"Lu": 5.44, "Rb": 1.81}, "method": "Learned potentials made this structure. NEP89 quenched the two films, and PET-MAD relaxed them, and then, with every mass set to 25 u, melted the middle of the stack at 5000 K, held it at 3200 K for 4.5 ps, cooled it to 1400 K in 9 ps and then to 100 K, and relaxed it. r²SCAN at 500 eV (PAW, Γ point, dipole correction) then relaxed it for up to 12 steps, towards 0.12 eV/Å. Atoms tagged 0 stayed where the potentials put them, and those tagged 2 moved as one body. The undoped stacks' and crystalline oxides' values were calculated beforehand in the DFT code, with the same PAW files. A threshold shift is the vacuum step of a blank, which is the same stack with a layer of HfO₂, less this stack's.", "check_against_measurements": "This method missed its check: for six elements, differences between mean shifts were 0.32 V off, where 0.25 was allowed and predicting no change gives 0.44. That supports a large change's direction, and not its size. The other quantities are unchecked. No measured shift was compared for Lu. No measured shift was compared for Rb.", "limits": "There is no silicon channel, gate metal or fixed charge, and the layer was put at the interface by hand. The potentials have no explicit long-range electrostatics. PET-MAD's energies favour large dipoles more than r²SCAN's do, so it probably exaggerates differences between layers. The slab's free faces can set its gap. The melt's height is fixed by an assumed volume for each oxide, which the added thickness mostly repeats.", "note": "This is one small glass. Its step scatters from glass to glass by 0.6 to 1.2 V, depending on the layer, so only the mean of many is a prediction. A state's shares are as the DFT code divides it among the atoms, and another division would give other shares.", "zero_of_the_shifts": "The blank only adds HfO₂ to HfO₂, which should shift nothing, yet its vacuum step lies 0.26 ± 0.05 V from that of the stack with no layer, for an unknown cause. So the zero of these shifts is unsure by about that much, and those from the blank were mostly more negative than the measured ones.", "threshold_shift_of_all_cells_V": {"mean": -0.663, "standard_error": 0.092, "cells": 127, "mean_from_the_stack_with_no_layer": -0.401}, "r2SCAN": {"vacuum_step_hafnia_less_silica_eV": -1.674, "slab_gap_eV": 3.916, "highest_filled_state_shares": {"O": 0.84, "Si": 0.01, "Hf": 0.01, "Lu": 0.14, "Rb": 0.0}, "lowest_empty_state_shares": {"O": 0.42, "Si": 0.0, "Hf": 0.57, "Lu": 0.0, "Rb": 0.0}, "threshold_shift_V": 0.048, "largest_force_left_eV_per_angstrom": 0.327, "dopants": {"Lu": {"effective_coordination_number": 5.05, "oxygen_bond_angstrom": 2.198, "share_of_its_oxygens_on_Si": 0.59, "share_of_its_oxygens_on_Hf": 0.45}, "Rb": {"effective_coordination_number": 6.28, "oxygen_bond_angstrom": 3.044, "share_of_its_oxygens_on_Si": 0.79, "share_of_its_oxygens_on_Hf": 0.21}}, "Si_O_Si_bridges": 41, "oxygens_on_one_Si": 14, "O_O_bonds": 0}, "structure_from_the_learned_potentials": {"cell_angstrom": [10.5, 10.5, 29.0], "elements": "O Si O O O O O O O O O O O Si Si Si O O Si Si O O O O Si Si O Si Si O Si O Si O O O O Si O Si Si O O O Si O O O O O Si O O O O O O O Si O Si O Si O O Si Si Si Si O O O O Hf O O O Hf O O O Hf O O Hf O O Hf Hf O O Hf O O O O Hf O O O O Hf Hf O Hf O Hf Hf O Hf O O O Hf O O Hf O O Hf O O O Hf Hf O Hf O O O O Hf Hf O O Hf O O O O O Hf O O Lu O Lu Rb Lu O Lu O Rb Lu O O O O O O Lu O", "tags": "100110001110111100110010000011100110110001111101011010011110000111001100121121222111221122211111122121222221211212221121221121112212211221112221111111111111111111", "positions_angstrom": [[8.272, 0.318, 11.113], [8.002, 7.991, 6.002], [7.133, 3.147, 7.373], [7.973, 6.53, 9.421], [0.366, 5.277, 9.826], [8.863, 3.274, 5.466], [6.727, 7.056, 5.616], [1.797, 2.548, 8.452], [10.21, 9.751, 12.284], [4.873, 7.911, 14.267], [3.858, 8.846, 10.69], [3.029, 1.208, 6.538], [0.47, 8.822, 14.746], [6.81, 0.93, 10.878], [10.399, 4.366, 11.112], [5.609, 8.334, 15.658], [7.755, 9.486, 5.341], [6.931, 1.698, 5.117], [2.632, 4.906, 12.112], [7.782, 0.142, 15.817], [6.109, 5.636, 7.749], [7.339, 0.576, 7.477], [8.925, 4.477, 11.711], [2.779, 5.827, 8.354], [5.842, 5.8, 6.162], [6.678, 1.872, 8.244], [9.803, 2.257, 7.921], [6.895, 0.259, 5.918], [4.895, 9.147, 9.486], [0.15, 0.496, 9.783], [2.88, 7.888, 11.572], [10.271, 7.116, 8.134], [10.006, 3.238, 6.603], [0.99, 4.812, 12.306], [5.992, 5.269, 10.468], [5.298, 10.439, 5.92], [2.786, 4.678, 10.524], [1.112, 1.948, 15.175], [10.113, 4.796, 7.049], [2.876, 5.554, 6.754], [8.895, 7.682, 8.792], [7.087, 2.127, 9.758], [3.371, 6.436, 12.278], [5.866, 10.306, 10.145], [9.667, 10.087, 10.771], [8.822, 10.396, 14.583], [8.03, 8.326, 7.587], [1.882, 7.251, 10.44], [1.516, 6.285, 6.169], [5.671, 0.243, 18.326], [10.309, 10.023, 13.916], [4.183, 9.732, 8.086], [3.5, 4.043, 13.1], [0.881, 2.665, 5.954], [4.234, 6.1, 6.031], [9.334, 8.738, 9.942], [6.372, 9.814, 15.56], [8.36, 10.354, 17.319], [1.908, 5.793, 9.703], [3.01, 3.944, 6.561], [10.464, 6.344, 6.71], [6.355, 4.455, 5.346], [4.367, 0.51, 7.124], [0.145, 2.857, 10.541], [0.773, 0.857, 14.028], [6.363, 6.247, 9.255], [2.219, 2.569, 6.873], [7.271, 3.165, 5.761], [0.364, 2.023, 9.173], [5.643, 7.74, 9.228], [9.401, 7.14, 5.704], [5.075, 1.674, 8.026], [7.492, 7.851, 20.334], [9.233, 10.044, 23.455], [2.328, 0.238, 18.269], [0.487, 7.803, 20.232], [5.732, 8.581, 22.062], [9.218, 3.872, 20.013], [2.232, 0.804, 21.875], [2.233, 3.329, 22.064], [7.483, 0.838, 23.831], [7.341, 6.498, 17.818], [0.402, 5.04, 19.728], [7.452, 1.787, 16.094], [7.482, 7.462, 22.352], [3.981, 6.089, 23.823], [7.72, 5.064, 19.458], [3.996, 1.32, 18.704], [2.233, 10.046, 23.457], [3.984, 8.897, 23.883], [9.231, 0.798, 21.872], [5.846, 9.29, 19.889], [7.674, 10.32, 19.817], [9.237, 2.619, 18.377], [0.459, 3.431, 14.895], [2.418, 6.205, 14.936], [7.393, 1.325, 18.443], [3.983, 0.838, 23.827], [2.233, 8.579, 22.064], [3.877, 7.824, 20.139], [5.733, 6.055, 21.87], [2.338, 4.114, 19.854], [3.982, 2.214, 22.356], [9.232, 3.324, 22.067], [5.733, 4.798, 23.452], [7.48, 3.648, 23.882], [3.981, 7.465, 22.354], [0.681, 1.44, 18.509], [7.482, 8.896, 23.879], [4.056, 6.881, 18.356], [5.916, 7.942, 18.46], [0.484, 3.645, 23.882], [7.443, 2.601, 20.229], [5.734, 10.047, 23.455], [9.234, 8.576, 22.064], [0.48, 6.086, 23.832], [9.165, 8.852, 19.789], [4.053, 5.072, 20.05], [9.236, 6.048, 21.871], [2.165, 9.238, 19.756], [2.227, 6.053, 21.873], [3.983, 3.648, 23.882], [0.238, 1.574, 16.547], [0.614, 6.52, 18.366], [0.482, 7.459, 22.357], [0.138, 5.228, 16.917], [5.797, 4.134, 19.72], [0.523, 2.562, 20.256], [0.483, 8.895, 23.883], [7.482, 6.089, 23.823], [2.304, 2.799, 18.305], [2.232, 4.797, 23.455], [7.481, 2.211, 22.357], [2.474, 5.466, 18.145], [4.008, 2.576, 20.245], [0.483, 2.21, 22.356], [5.732, 3.331, 22.061], [9.217, 7.462, 18.255], [3.969, 10.275, 20.056], [0.211, 10.24, 19.51], [5.735, 0.805, 21.875], [9.233, 4.796, 23.456], [0.48, 0.836, 23.827], [7.794, 4.831, 16.627], [6.878, 3.94, 11.854], [2.429, 8.764, 12.811], [2.283, 4.409, 16.075], [3.608, 1.102, 12.83], [4.576, 5.701, 14.086], [6.258, 1.81, 12.082], [2.554, 8.217, 14.859], [6.772, 7.261, 16.043], [9.761, 6.301, 14.054], [6.178, 3.677, 15.918], [2.08, 7.973, 18.187], [5.579, 5.473, 18.146], [2.65, 2.197, 15.488], [5.73, 2.763, 18.168], [4.232, 8.167, 16.617], [6.373, 4.458, 13.871], [9.454, 3.536, 16.4], [4.372, 4.617, 15.892]]}, "structure_after_r2SCAN": {"cell_angstrom": [10.5, 10.5, 29.0], "elements": "O Si O O O O O O O O O O O Si Si Si O O Si Si O O O O Si Si O Si Si O Si O Si O O O O Si O Si Si O O O Si O O O O O Si O O O O O O O Si O Si O Si O O Si Si Si Si O O O O Hf O O O Hf O O O Hf O O Hf O O Hf Hf O O Hf O O O O Hf O O O O Hf Hf O Hf O Hf Hf O Hf O O O Hf O O Hf O O Hf O O O Hf Hf O Hf O O O O Hf Hf O O Hf O O O O O Hf O O Lu O Lu Rb Lu O Lu O Rb Lu O O O O O O Lu O", "tags": "100110001110111100110010000011100110110001111101011010011110000111001100121121222111221122211111122121222221211212221121221121112212211221112221111111111111111111", "positions_angstrom": [[8.385, 0.323, 11.09], [8.002, 7.991, 6.002], [7.133, 3.147, 7.373], [7.974, 6.535, 9.436], [0.367, 5.256, 9.773], [8.863, 3.274, 5.466], [6.727, 7.056, 5.616], [1.797, 2.548, 8.452], [10.45, 9.63, 12.05], [5.443, 7.912, 13.746], [3.835, 8.902, 10.617], [3.029, 1.208, 6.538], [0.492, 8.78, 14.612], [6.895, 0.866, 10.863], [10.425, 4.377, 11.086], [6.04, 8.324, 15.184], [7.755, 9.486, 5.341], [6.931, 1.698, 5.117], [2.606, 4.995, 12.105], [8.1, 0.192, 15.349], [6.109, 5.636, 7.749], [7.339, 0.576, 7.477], [8.946, 4.464, 11.665], [2.779, 5.827, 8.354], [5.842, 5.8, 6.162], [6.678, 1.872, 8.244], [9.803, 2.257, 7.921], [6.895, 0.259, 5.918], [4.924, 9.138, 9.454], [0.213, 0.497, 9.689], [2.911, 7.913, 11.515], [10.271, 7.116, 8.134], [10.006, 3.238, 6.603], [0.966, 4.947, 12.268], [5.986, 5.237, 10.438], [5.298, 10.439, 5.92], [2.758, 4.652, 10.535], [1.502, 1.805, 14.786], [10.113, 4.796, 7.049], [2.876, 5.554, 6.754], [8.895, 7.682, 8.792], [7.118, 2.101, 9.757], [3.467, 6.458, 12.116], [5.943, 10.262, 10.111], [9.753, 10.083, 10.662], [9.122, 10.593, 14.1], [8.03, 8.326, 7.587], [1.868, 7.256, 10.427], [1.516, 6.285, 6.169], [6.039, 0.021, 17.863], [10.58, 9.977, 13.64], [4.183, 9.732, 8.086], [3.406, 4.186, 13.199], [0.881, 2.665, 5.954], [4.234, 6.1, 6.031], [9.334, 8.749, 9.887], [6.739, 9.82, 15.091], [8.732, 10.303, 16.795], [1.903, 5.789, 9.694], [3.01, 3.944, 6.561], [10.464, 6.344, 6.71], [6.355, 4.455, 5.346], [4.367, 0.51, 7.124], [0.188, 2.849, 10.551], [1.232, 0.65, 13.684], [6.369, 6.238, 9.248], [2.219, 2.569, 6.873], [7.271, 3.165, 5.761], [0.376, 2.042, 9.156], [5.635, 7.716, 9.226], [9.401, 7.14, 5.704], [5.075, 1.674, 8.026], [7.864, 7.504, 19.769], [9.586, 9.681, 22.934], [2.659, -0.058, 17.713], [0.886, 7.501, 19.714], [6.086, 8.217, 21.541], [9.576, 3.621, 19.54], [2.586, 0.44, 21.354], [2.587, 2.966, 21.543], [7.837, 0.474, 23.31], [7.699, 6.378, 17.552], [0.707, 4.77, 19.239], [7.752, 1.803, 15.707], [7.835, 7.099, 21.831], [4.335, 5.725, 23.302], [8.068, 4.8, 19.068], [4.312, 1.038, 18.182], [2.587, 9.682, 22.936], [4.337, 8.533, 23.362], [9.584, 0.435, 21.351], [6.192, 9.066, 19.389], [8.04, 10.026, 19.291], [9.582, 2.423, 17.889], [0.758, 3.208, 14.415], [2.606, 6.356, 14.698], [7.725, 1.142, 17.973], [4.337, 0.475, 23.306], [2.587, 8.215, 21.544], [4.056, 7.417, 19.477], [6.087, 5.691, 21.349], [2.648, 3.835, 19.401], [4.336, 1.85, 21.835], [9.586, 2.96, 21.546], [6.086, 4.434, 22.931], [7.833, 3.285, 23.361], [4.335, 7.101, 21.833], [1.023, 1.174, 18.024], [7.835, 8.533, 23.358], [4.393, 6.614, 17.539], [6.168, 7.708, 18.006], [0.838, 3.282, 23.361], [7.785, 2.298, 19.756], [6.087, 9.684, 22.934], [9.588, 8.212, 21.543], [0.834, 5.723, 23.311], [9.557, 8.608, 19.34], [4.388, 4.616, 19.753], [9.59, 5.684, 21.35], [2.541, 8.876, 19.155], [2.581, 5.689, 21.352], [4.337, 3.284, 23.36], [0.582, 1.386, 16.092], [0.962, 6.249, 17.851], [0.836, 7.095, 21.836], [0.494, 4.969, 16.418], [6.133, 3.853, 19.352], [0.85, 2.264, 19.777], [0.837, 8.532, 23.362], [7.836, 5.726, 23.302], [2.644, 2.492, 17.887], [2.586, 4.433, 22.934], [7.835, 1.847, 21.836], [2.8, 5.241, 17.818], [4.372, 2.152, 19.778], [0.837, 1.847, 21.835], [6.086, 2.967, 21.54], [9.597, 7.271, 17.773], [4.301, 9.93, 19.505], [0.569, 9.952, 18.998], [6.089, 0.441, 21.354], [9.586, 4.432, 22.934], [0.834, 0.472, 23.306], [8.136, 4.759, 16.262], [6.931, 3.847, 11.729], [2.565, 8.765, 12.804], [2.499, 4.392, 15.445], [3.623, 0.998, 12.242], [4.816, 5.886, 13.798], [6.323, 1.721, 12.071], [2.583, 8.34, 14.892], [7.14, 7.231, 15.724], [9.38, 6.536, 13.841], [6.316, 3.804, 15.803], [2.331, 7.758, 17.437], [5.963, 5.231, 17.803], [3.029, 2.116, 15.113], [6.025, 2.563, 17.713], [4.618, 8.175, 16.094], [6.421, 4.457, 13.68], [9.693, 3.329, 15.886], [4.592, 5.099, 15.788]]}, "run_times": ["melt and quench of 2 cells with the learned potential PET-MAD, 64 runs (162 atoms): 2,003 to 5,338 s each on 4 vCPUs (AMD EPYC, Intel Xeon).", "r²SCAN relaxation, 128 runs (162 atoms): 145 to 901 s each on 16 vCPUs (AMD EPYC, Intel Xeon).", "HSE06 single point, 4 runs (162 atoms): 586 to 920 s each on 16 vCPUs (AMD EPYC, Intel Xeon)."]}